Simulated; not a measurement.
{"formula": "RhVO4", "space_group": "Cmmm", "property": "plasma frequency and Fermi velocity", "method": {"name": "r²SCAN", "program": "The DFT code and BoltzTraP2 26.3.1", "known_error": "In our tests on 28 metals, its plasma frequencies missed the measured ones by 13% in the median and were mostly too high, most of all in the magnets Fe and FeSn, at 1.7 and 2.6 times the measured."}, "notes": ["BoltzTraP2 interpolated the bands from 1282 irreducible k-points. The sums over the Fermi surface are at 300 K, without spin–orbit coupling. The plasma frequency is Drude's, unscreened. All electrons are taken to have one mean free path λ, which isn't calculated. Correlations that make electrons heavier are left out.", "These are the figures of the magnetic order that is given, and can change much with that order.", "The remaining notes are on the crystal's structure and ground state.", "Without a U, r²SCAN can turn an insulating oxide or halide with moments into a metal.", "r²SCAN can give a metal moments that are too large, or that the real one lacks, and can choose the wrong order."], "values": {"plasma_frequency_eV": 2.77, "rms_fermi_velocity_1e5_m_per_s": 2.79, "resistivity_times_mean_free_path_1e-16_ohm_m2": 18.8, "lowest_plasma_frequency_eV": 2.43, "highest_plasma_frequency_eV": 3.01, "resistivity_times_mean_free_path_along_best_axis_1e-16_ohm_m2": 16.1, "resistivity_times_mean_free_path_along_worst_axis_1e-16_ohm_m2": 21.9, "spin_polarisation_of_current_percent": 58}, "structure": {"cell": {"a": 6.406, "b": 6.364, "c": 2.951}, "sites": [["Rh", "2a", 0, 0, 0], ["V", "2c", 0.5, 0, 0.5], ["O", "4g", 0.3098, 0, 0], ["O", "4j", 0, 0.2062, 0.5]], "relaxed_in": "r²SCAN", "starting_structure": "a calculated one from the Alexandria database"}, "ground_state": {"method": "r²SCAN", "program": "dft", "energy_above_hull_meV_per_atom": 60, "magnetic_order": "ferromagnetic"}, "notes_on_the_results": {"notes": ["The plasma frequency is 3.01 eV along a, 2.84 along b and 2.43 along c, with a root mean square of 2.77.", "The resistivity times λ is 16.1 × 10⁻¹⁶ Ω m² along a, 19.4 along b and 21.9 along c, with a harmonic mean of 18.8.", "The mean plasma frequency is 2.46 eV for the majority spin and 1.27 eV for the minority spin, which add in squares. In these sums the two spins have 0.29 and 0.09 states per eV and atom, with root-mean-square velocities of 2.82 and 2.67 × 10⁵ m/s. With one relaxation time, the current's spin polarisation is 58%, in favour of the majority spin.", "The remaining notes are on the crystal's structure and ground state.", "The crystal lies 60 meV per atom above another structure of this formula, one from our own calculations in space group Cmcm."]}, "run_times": {"this_property": ["r²SCAN single point with band energies, 5 runs (6 atoms, 1,440 k-points, spin-polarised): from 6 s to 19 s (both of those: bands at 320 k-points) on 16 vCPUs, summing to 60 s.", "BoltzTraP2, band interpolation and Boltzmann transport, 3 runs (6 atoms, 7 bands): from 4 s (540 irreducible k-points) to 9 s (1,282 irreducible k-points) on 4 vCPUs (AMD EPYC), summing to 19 s.", "Together these used 17 vCPU-minutes."]}}